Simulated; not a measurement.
{"formula": "Ta5W4Au", "space_group": "P4/mmm", "property": "Mössbauer parameters", "of": {"nucleus": "197Au"}, "method": {"name": "r²SCAN", "program": "dft", "known_error": "Those of linear gold(I) were 11 to 38% too small, and those of square-planar gold(III) up to 1.9 mm/s off, most of all where the measured one is near zero."}, "notes": ["Spin–orbit coupling is left out, which can move the gradients at and beside Ta, W and Au. In our tests it moved some heavy elements' by next to nothing, and Bi's in Bi₂Se₃ by over half.", "The line was fitted to shifts from −1.47 to +2.45 mm/s, so one outside that range may be further off."], "values": {"sites": {"Au": {"isomer_shift_mm_per_s": null, "quadrupole_splitting_mm_per_s": -1.11, "Vzz_1e21_V_per_m2": -10.4, "asymmetry": 0, "Vzz_axis": "along c (towards a neighbouring W)"}}}, "structure": {"cell": {"a": 3.259, "c": 16.043}, "sites": [["Ta", "1a", 0, 0, 0], ["Ta", "2g", 0, 0, 0.1996], ["Ta", "2g", 0, 0, 0.3932], ["W", "2h", 0.5, 0.5, 0.0993], ["W", "2h", 0.5, 0.5, 0.3006], ["Au", "1d", 0.5, 0.5, 0.5]], "relaxed_in": "r²SCAN", "starting_structure": "a calculated one from the Alexandria database"}, "ground_state": {"method": "r²SCAN", "program": "dft", "energy_above_hull_meV_per_atom": 61, "magnetic_order": "none"}, "notes_on_the_results": {"notes": ["The parameters are for atoms at rest. Velocities are for the γ ray of 77.3 keV. The splitting has the sign of eQVzz, for the ground level's tabulated quadrupole moment Q of +547 mb (Stone, IAEA, INDC(NDS)-0833, 2021).", "At Au the isomer shift comes out as +4.71 mm/s.", "By Löwdin's projections in the DFT code, Au's d orbitals hold 9.47 electrons, and dxy + dx²−y² − (dxz + dyz)/2 − dz² is +0.03, with z along the axis of Vzz. These counts move charge from anions to cations, so they compare only between sites with like neighbours, and to about 0.03 electron. A positive imbalance makes Vzz more positive, but uneven p orbitals, which aren't counted, often outweigh it.", "The isomer shift is against a source in Pt, from the density at the nucleus by a straight line that is fitted to the measured shifts of 12 sites. It misses those by nearly a fifth of their range, so the shift isn't given as a value."]}, "run_times": {"this_property": ["r²SCAN single point with electric field gradients (10 atoms, 2,352 k-points): 2.9 min on 4 vCPUs (Intel Xeon).", "r²SCAN single point with electric field gradients on a coarser k-mesh as a check (10 atoms, 1,176 k-points): 46 s on 4 vCPUs (Intel Xeon).", "r²SCAN single point (10 atoms, 484 k-points): 27 s on 4 vCPUs (Intel Xeon).", "Together these used 16 vCPU-minutes."]}}